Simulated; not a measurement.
{"formula": "Mo4O11", "space_group": "Cc", "property": "effective masses", "method": {"name": "r²SCAN+U without spin–orbit coupling or phonons, as the bare bands' conductivity masses, averaged over each edge's carriers at 300 K", "program": "The DFT code and BoltzTraP2 26.3.1", "known_error": "We have no test on magnets, whose masses depend strongly on the functional and the U."}, "notes": ["A carrier's mass is the harmonic mean over directions.", "The distance to the next band is the least at one k-point, among the states within 0.1 eV of the edge.", "A density-of-states mass is that of one band with both spins which would hold as many carriers.", "The moments are held in their order, which a real crystal may have lost at 300 K. Another order, even of nearly the same energy, can halve or double a heavy mass.", "Values are capped at 50 mₑ. A heavier mass is only rough, and the interpolation's noise can make it far too light.", "These masses can depend strongly on the U, and with the same U two codes differed by a quarter in one of our tests. Real carriers in such a crystal may hop as small polarons, which are left out.", "Coordinates of k are in the reciprocal axes of the conventional cell.", "The remaining notes are on the crystal's structure and ground state.", "The gap in r²SCAN+U may be too narrow, but a U on Mo or W can also open a gap in a crystal that is really a metal.", "r²SCAN+U can choose the wrong magnetic order, or give one to a crystal that really has none.", "With a U, an order of the d orbitals can distort a crystal far more than it really does."], "caution": "Some of these results are doubtful; see the notes after them.", "values": {"electron_mass_mₑ": 1.9, "electron_masses_by_direction_mₑ": {"at 2° from a": 1.1, "along b": 1.7, "at 2° from the normal to the ab plane": 12}, "electron_density_of_states_mass_mₑ": 2.2, "effective_density_of_conduction_states_at_300_K_per_cm3": 8.4e+19, "conduction_bottom_at": "Γ", "distance_to_the_next_conduction_band_of_its_spin_eV": 0.0, "distance_to_the_conduction_bottom_of_the_other_spin_eV": 0.04, "hole_mass_mₑ": 1.6, "hole_masses_by_direction_mₑ": {"along a": 0.98, "along b": 1.2, "normal to the ab plane": "over 50"}, "hole_density_of_states_mass_mₑ": 3.8, "effective_density_of_valence_states_at_300_K_per_cm3": 1.9e+20, "valence_top_at": "zone-boundary point k = (0.5, 0.5, 0)", "distance_to_the_next_valence_band_of_its_spin_eV": 0.0, "distance_to_the_valence_top_of_the_other_spin_eV": 0.02}, "structure": {"cell": {"a": 13.581, "b": 11.024, "c": 24.73, "beta": 93.73}, "sites": [["Mo", "4a", 0.0004, 0.0032, 0], ["Mo", "4a", 0, 0.4968, 0.5], ["Mo", "4a", 0.0056, 0.2441, 0.3236], ["Mo", "4a", 0.0056, 0.2527, 0.8237], ["Mo", "4a", 0.1637, 0.2468, 0.2036], ["Mo", "4a", 0.1637, 0.2542, 0.7037], ["Mo", "4a", 0.1646, 0.494, 0.3824], ["Mo", "4a", 0.1666, 0.0058, 0.8832], ["Mo", "4a", 0.1731, 0.24, 0.557], ["Mo", "4a", 0.1731, 0.2615, 0.057], ["Mo", "4a", 0.332, 0.4918, 0.266], ["Mo", "4a", 0.3335, 0.2572, 0.9378], ["Mo", "4a", 0.3336, 0.0079, 0.7662], ["Mo", "4a", 0.3336, 0.243, 0.4379], ["Mo", "4a", 0.4896, 0.0114, 0.6467], ["Mo", "4a", 0.4916, 0.4887, 0.1463], ["O", "4a", 0.0514, 0.3492, 0.1574], ["O", "4a", 0.0529, 0.1509, 0.6576], ["O", "4a", 0.0706, 0.1218, 0.8465], ["O", "4a", 0.0712, 0.3789, 0.3478], ["O", "4a", 0.0722, 0.3936, 0.6636], ["O", "4a", 0.0735, 0.1068, 0.1639], ["O", "4a", 0.0807, 0.247, 0.2561], ["O", "4a", 0.0811, 0.26, 0.7563], ["O", "4a", 0.0835, 0.0066, 0.948], ["O", "4a", 0.0828, 0.4933, 0.4483], ["O", "4a", 0.0845, 0.1308, 0.3526], ["O", "4a", 0.0849, 0.3703, 0.8538], ["O", "4a", 0.0894, 0.3566, 0.5403], ["O", "4a", 0.0907, 0.1437, 0.0394], ["O", "4a", 0.1113, 0.4008, 0.0467], ["O", "4a", 0.1124, 0.0999, 0.5459], ["O", "4a", 0.2179, 0.2471, 0.1261], ["O", "4a", 0.2181, 0.2537, 0.6261], ["O", "4a", 0.2283, 0.1206, 0.7213], ["O", "4a", 0.2291, 0.3809, 0.2198], ["O", "4a", 0.2456, 0.1332, 0.2267], ["O", "4a", 0.2465, 0.3683, 0.7253], ["O", "4a", 0.2481, 0.1451, 0.9141], ["O", "4a", 0.2491, 0.3552, 0.4131], ["O", "4a", 0.2489, 0.4942, 0.3182], ["O", "4a", 0.251, 0.0056, 0.8185], ["O", "4a", 0.2629, 0.1129, 0.42], ["O", "4a", 0.2631, 0.387, 0.9187], ["O", "4a", 0.2717, 0.2489, 0.5144], ["O", "4a", 0.2722, 0.2561, 0.0145], ["O", "4a", 0.3895, 0.0044, 0.6888], ["O", "4a", 0.3924, 0.4953, 0.1882], ["O", "4a", 0.4004, 0.3594, 0.2833], ["O", "4a", 0.4024, 0.1401, 0.783], ["O", "4a", 0.4154, 0.3941, 0.789], ["O", "4a", 0.4165, 0.1164, 0.9772], ["O", "4a", 0.417, 0.1063, 0.2887], ["O", "4a", 0.4172, 0.2438, 0.3846], ["O", "4a", 0.4168, 0.2534, 0.8845], ["O", "4a", 0.417, 0.384, 0.4771], ["O", "4a", 0.4346, 0.1312, 0.4829], ["O", "4a", 0.4348, 0.3694, 0.9824], ["O", "4a", 0.4446, 0.0021, 0.0779], ["O", "4a", 0.4468, 0.4975, 0.577]], "relaxed_in": "r²SCAN+U (U = 2.7 eV on Mo)", "starting_structure": "a measured one from the Crystallography Open Database"}, "ground_state": {"method": "r²SCAN+U", "program": "dft", "energy_above_hull_meV_per_atom": 4, "magnetic_order": "ferrimagnetic"}, "notes_on_the_results": {"notes": ["Holes, whose edge lies at the zone-boundary point k = (0.5, 0.5, 0): 0.98 mₑ along a, 1.19 along b and 200 normal to the ab plane, with a harmonic mean of 1.61. Their density-of-states mass, that of one band with both spins which would hold as many carriers as all their valleys do, is 3.82 mₑ. At the edge's own wavevector, the next band of its spin lies 0.01 eV lower. Among the states within 0.1 eV of the edge, that vertical distance falls to zero. The other spin's edge lies about 0.02 eV lower.", "HSE06 leaves no gap, so the real crystal may be a semimetal without these band edges.", "The remaining notes are on the crystal's structure and ground state.", "The crystal's structure is within 0.1 Å of space group Pc.", "The crystal's relaxation began in space group P2_1/c with 60 atoms in the primitive cell, and didn't keep that symmetry.", "Against the structure on which the magnetic orders were first compared, the lowest one's relaxation shifts atoms by up to 0.13 Å."]}, "run_times": {"this_property": ["r²SCAN+U single point with band energies, 14 runs (120 atoms, 24 k-points, spin-polarised): from 4.1 min (bands at 1 k-point) to 49 min (bands at 108 k-points) on 16 vCPUs, summing to 5.1 h.", "BoltzTraP2, band interpolation and Boltzmann transport (120 atoms, 25 bands, 591 irreducible k-points): 10 s on 4 vCPUs (AMD EPYC).", "Together these used 82 vCPU-hours."]}}